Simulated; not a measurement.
{"formula": "Zn3O(SO4)2", "space_group": "P2_1/m", "property": "orbital make-up of the electronic states", "method": {"name": "r²SCAN, with Löwdin's projections of the states", "program": "our DFT code", "known_error": "In our tests on 61 crystals, our DFT code and VASP agreed within 0.05 eV on a centre and 1 point on a share nine times in ten, but another choice of orbitals often changes a share by 10 to 60% of itself, and typically moves a centre by 0.1 eV, or by 0.3 for an early metal's d and 0.7 for a metal's p."}, "notes": ["Our DFT code projects the states on free atoms' orbitals, made orthogonal by Löwdin's method, and our own script averages over energy, so counts and shares are approximate.", "A shell's centre is the mean energy of the middle 80% of its filled states, over all its element's atoms, and its marks are the means around their 10% and 90% points. Its count includes its share of the bonds, so a formally empty shell has one too.", "What a shell has below the lowest energy that is counted, as in the 2s bands of N, O and F, is left out, so its count can be short.", "In our tests against measurement (in arXiv:1505.05245 and arXiv:2007.11150), r²SCAN put the d states of Zn and Cd 1.6 to 3.2 eV too high.", "Energies are from the valence-band top, and states are counted down to −12 eV, or −17 for Zn 3d. A shell may have gaps between its marks, so its centre is a mean and needn't be a level. Weight in a distant band can pull a mark far out, and the centre too.", "The shares of the highest filled and the lowest empty state are means over any states that are degenerate with them. Those within 0.3 eV can differ, since a flatter band nearby can outweigh that state.", "The remaining notes are on the crystal's structure and ground state.", "The gap in r²SCAN is typically 20 to 30% too narrow, by our tests."], "caution": "Some of these results are doubtful; see the notes after them.", "values": {"filled_shells": {"Zn 3d": {"electrons_per_atom": 9.9, "centre_eV": -4.29, "lower_mark_eV": -5.7, "upper_mark_eV": -2.4}, "S 3p": {"electrons_per_atom": 1.2, "centre_eV": -6.74, "lower_mark_eV": -7.9, "upper_mark_eV": -3.4}, "O 2p": {"electrons_per_atom": 5.0, "centre_eV": -3.42, "lower_mark_eV": -7.8, "upper_mark_eV": -0.8}}, "shares_within_0.3_eV_of_the_valence_band_top_percent": {"O 2p": 74, "Zn 3d": 21, "the rest": 5}, "shares_within_0.3_eV_of_the_conduction_band_bottom_percent": {"O 2p": 4, "the rest": 95}, "shares_of_the_highest_filled_state_percent": {"O 2p": 74, "Zn 3d": 21, "the rest": 5}, "shares_of_the_lowest_empty_state_percent": {"O 2p": 2, "the rest": 97}}, "structure": {"cell": {"a": 7.397, "b": 6.651, "c": 7.934, "beta": 117.83}, "sites": [["Zn", "2a", 0, 0, 0], ["Zn", "2e", 0.1662, 0.25, 0.7778], ["Zn", "2e", 0.3743, 0.25, 0.2572], ["S", "2e", 0.5556, 0.25, 0.7143], ["S", "2e", 0.8489, 0.25, 0.3], ["O", "2e", 0.1301, 0.25, 0.008], ["O", "2e", 0.3983, 0.25, 0.5135], ["O", "2e", 0.4529, 0.25, 0.8351], ["O", "2e", 0.6333, 0.25, 0.2556], ["O", "2e", 0.9775, 0.25, 0.506], ["O", "4f", 0.1085, 0.5698, 0.7869], ["O", "4f", 0.3108, 0.5703, 0.2422]], "relaxed_in": "r²SCAN", "starting_structure": "a measured one from the Crystallography Open Database"}, "ground_state": {"method": "r²SCAN", "program": "our DFT code", "energy_above_hull_meV_per_atom": 6, "magnetic_order": "none"}, "notes_on_the_results": {"notes": ["The rest of the states lies in shells that aren't named, such as most elements' outer s, or in no orbital, as between the atoms. At the conduction-band bottom it is so large that the named shells are a poor description. Most metals' empty p shells aren't projected on, so their neighbours' counts and shares take in part of that weight."]}, "run_times": {"this_property": ["Our DFT code, r²SCAN single point with density of states (28 atoms, 4×4×4 k-mesh, 648-point k-mesh for the density of states): 53 s on 16 vCPUs (AMD EPYC)."]}}